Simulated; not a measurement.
{"formula": "GaAlAs2", "space_group": "P-4m2", "property": "a dopant's or impurity's charge states, levels and formation energy", "of": {"defect": "Co on Ga's site"}, "series": ["Guests on Ga's site in GaAlAs2 (P-4m2)", "Co on Ga's site in different crystals"], "results": {"r²SCAN": {"method": {"name": "r²SCAN supercell at one k-point, searched from several starting structures in PBEsol, corrected for its size, and set against HSE06's band edges, with the energies of the states that are stable or nearly so from a larger supercell of 96 atoms at four k-points", "program": "VASP 6.6.1 for the supercells and the alignment of the band edges, and our DFT code for the host's permittivities, gap in HSE06 and competing phases, with our own scripts for the search, the relaxations and the size correction", "known_error": "As it's run here, against 45 measured levels of 3d metals on a site (19 in Si or Ge), this method was 0.21 eV off on average, or 17% of the gap (101% at worst), and mostly too high, where guessing mid-gap is 24% off. Any that it didn't find in the gap (8) count as at its edge. That missed our pass mark, since it often mistook the change from one guest to another. As it's run here, 30 levels of 3d metals were 0.19 eV from measured ones on average, or 22% of their mean depth, and mostly too high. Any that it didn't find in the gap (1) count as at its edge. The tests of the method as it's run here weren't blind: the calculation, and our rules for which values count, were refined after results on those cases had been seen, though nothing was fitted to them. With earlier builds and no larger supercell, a blind test passed our mark on 28 levels of Ti to Cu, nearly all in tetrahedral semiconductors, whose depths were 0.18 eV from measured ones on average (21% of the mean depth), though both in gaps of over 3.5 eV were 0.8 eV too high. Formation energies were checked only for 8 interstitial 3d metals in Si, and were 0.43 eV (16%) from measured ones on average, and mostly too low.", "formation_energies": "They are VASP's, all lowered by 0.01 eV, which is our DFT code's difference from it on single points at a charge of −1, each with its own elements. That is because VASP's PAW files here are lighter."}, "values": {"host_band_gap_in_HSE06_eV": 1.85, "stable_charges": [0, -1], "further_charges_may_be_stable": true, "transition_levels": [{"charges": "0/-1", "above_valence_band_eV": 0.22, "below_conduction_band_eV": 1.63}], "formation_energy_with_fermi_level_at_valence_band_top_eV": {"0": 1.71, "-1": 1.93, "-2": 3.9}, "formation_energy_with_fermi_level_in_mid_gap_eV": 1.01, "growth_for_these_energies": {"favours_the_defect": "most", "chemical_potentials_from_elements_at_0_K_eV": {"Co": -0.19, "Ga": -0.57}, "in_equilibrium_with": ["solid CoAs₂ from the Materials Project", "solid GaAs from the Materials Project", "solid CoAl from the Materials Project", "solid AlAs from the Materials Project"]}, "unpaired_electrons": {"0": null, "-1": 3}}, "bader_charges": {"method": "Bader's partition of r²SCAN's density in our DFT code, on VASP's structures and spins, in units of e. They are usually much smaller than formal charges.", "by_the_cell's_charge": {"0": {"guest": 0.52, "atom_that_it_replaces": 0.78, "nearest_neighbours": [{"element": "As", "count": 4, "mean_charge": -1.39, "in_the_perfect_crystal": -1.45}]}, "−1": {"guest": 0.56, "atom_that_it_replaces": 0.78, "nearest_neighbours": [{"element": "As", "count": 4, "mean_charge": -1.49, "in_the_perfect_crystal": -1.45}]}}}, "second_code": {"method": "Our DFT code repeated the stable states in r²SCAN as single points on VASP's structures and spins, with its own PAW files and its own energies of the elements. It then searched each for a lower electronic state, with the spin free and the atoms held. The structures, the band edges, any change in a larger supercell and any hydrogen-like estimate are taken from the first calculation, so those aren't checked.", "levels_above_valence_band": {"(0/−1)": {"VASP_eV": 0.22, "dft_eV": 0.21, "difference_as_percent_of_the_gap": -0.5}}, "formation_energy_from_the_elements_in_mid_gap": {"VASP_eV": 1.4, "dft_eV": 1.39, "difference_as_percent": -0.8}, "search_by_charge": {"0": "It found no state more than 0.05 eV lower.", "−1": "It found no state more than 0.05 eV lower."}}}, "HSE06": {"method": {"name": "HSE06 supercell at one k-point, with the atoms relaxed from where r²SCAN left them after a search in PBEsol, and corrected for its size, with r²SCAN's changes of energy in a larger supercell of 96 atoms at four k-points", "program": "Our DFT code, after the semilocal runs in VASP 6.6.1, with our own scripts for the search, the relaxations and the size correction", "known_error": "As it's run here, against 45 measured levels of 3d metals on a site (19 in Si or Ge), this method was 0.18 eV off on average, or 16% of the gap (101% at worst), where guessing mid-gap is 24% off. Any that it didn't find in the gap (7) count as at its edge. That missed our pass mark, since it often mistook the change from one guest to another. As it's run here, 30 levels of 3d metals were 0.18 eV from measured ones on average, or 21% of their mean depth. Any that it didn't find in the gap (5) count as at its edge. The tests of the method as it's run here weren't blind: the calculation, and our rules for which values count, were refined after results on those cases had been seen, though nothing was fitted to them."}, "values": {"host_band_gap_eV": 1.85, "stable_charges": [0, -1], "transition_levels": [{"charges": "0/-1", "above_valence_band_eV": 0.21, "below_conduction_band_eV": 1.64, "doubt": "Its hole may be widely spread, which in so small a cell makes it too deep"}]}, "second_code": {"method": "For a random sample, VASP repeated this study in HSE06 with its own PAW files, from the same structures of r²SCAN's, which it relaxed. It shares the host's gap, the step from the supercell's k-point to the valence-band top, the permittivity and r²SCAN's changes in a larger supercell. It tried only the spins that r²SCAN had, and made no search for a lower state.", "levels_above_valence_band": {"(0/−1)": {"dft_eV": 0.21, "VASP_eV": 0.22, "difference_as_percent_of_the_gap": 0.7}}, "formation_energy_from_the_elements_in_mid_gap": {"dft_eV": 0.65, "VASP_eV": 0.55, "difference_as_percent": -16.2}}}, "DD-RSH-CAM": {"method": {"name": "DD-RSH-CAM supercell at one k-point, with the atoms relaxed from where r²SCAN left them after a search in PBEsol, and corrected for its size, with r²SCAN's changes of energy in a larger supercell of 96 atoms at four k-points", "program": "Our DFT code, after the semilocal runs in VASP 6.6.1, with our own scripts for the search, the relaxations and the size correction", "known_error": "As it's run here, against 42 measured levels of 3d metals on a site (19 in Si or Ge), this method was 0.23 eV off on average, or 19% of the gap (89% at worst), where guessing mid-gap is 24% off. Any that it didn't find in the gap (7) count as at its edge. That missed our pass mark, since it often mistook the change from one guest to another. It gave no value for 3 more. As it's run here, 27 levels of 3d metals were 0.44 eV from measured ones on average, or 51% of their mean depth. We count that as a miss. Any that it didn't find in the gap (7) count as at its edge. It gave no value for 3 more, which may be the harder ones. The tests of the method as it's run here weren't blind: the calculation, and our rules for which values count, were refined after results on those cases had been seen, though nothing was fitted to them."}, "values": {"host_band_gap_eV": 2.01, "stable_charges": [0, -1], "transition_levels": [{"charges": "0/-1", "above_valence_band_eV": 0.23, "below_conduction_band_eV": 1.78, "doubt": "Its hole may be widely spread, which in so small a cell makes it too deep"}]}, "second_code": {"method": "For a random sample, VASP repeated this study in DD-RSH-CAM with its own PAW files, from the same structures of r²SCAN's, which it relaxed. It shares the host's gap, the step from the supercell's k-point to the valence-band top, the permittivity and r²SCAN's changes in a larger supercell. It tried only the spins that r²SCAN had, and made no search for a lower state."}}}, "agreement": "The functionals r²SCAN, HSE06 and DD-RSH-CAM agree that this defect can turn negative (an acceptor level), and that it is stable at a charge of 0 and −1. A level counts here however deep it is, and needn't dope the crystal. Further charges may be stable in r²SCAN. The one level that can be compared is (0/−1): r²SCAN, HSE06 and DD-RSH-CAM put it 12%, 11% and 11% of the way up their gaps, and differ by 1% of the gap. These results aren't independent: the hybrids start from r²SCAN's structures and spins, or from each other's, and try no other charge, and r²SCAN takes HSE06's band edges.", "formation_energy_from_the_elements_in_mid_gap": {"about": "The guest comes from its element at 0 K, and any atom that it replaces returns to its own, so no compound limits their chemical potentials. The Fermi level is in the middle of HSE06's gap, and each method has its own lowest charge there. The elements have r²SCAN's structures and magnetic orders in each method, but for weak moments and moves worth under 0.05 eV, and any change that r²SCAN found in a larger supercell is added in each. Unless it's noted otherwise, the r²SCAN and rev-vdW-DF2 values are VASP's, shifted by our DFT code's difference from it on single points in r²SCAN. The HSE06 value comes from the same code and supercells as its levels, with no dispersion forces. The rev-vdW-DF2 value comes from single points in VASP on r²SCAN's structures and spins, at each charge within 0.5 eV of the lowest in r²SCAN. HSE06's and rev-vdW-DF2's formation energies haven't been checked against measurements. HSE06's value rests on elemental Co, and a hybrid is poorly suited to a magnetic metal.", "r²SCAN": {"program": "VASP, shifted towards our DFT code", "charge": -1, "energy_eV": 1.39}, "HSE06": {"program": "our DFT code", "charge": -1, "energy_eV": 0.65, "by_charge_with_fermi_level_at_valence_band_top_eV": {"0": 1.37, "−1": 1.57}}, "rev-vdW-DF2": {"program": "VASP, shifted towards our DFT code", "charge": -1, "energy_eV": 1.68}, "agreement": {"on_the_sign": "they agree", "spread_eV": 1.03, "spread_as_percent_of_the_mean_size": 83}}, "explaining_quantities": {"about": "These are for the first supercell, and the charges that came out stable, except those whose energy is only an estimate. Each functional relaxes from the last one's structure, and stops once it's predicted to gain under 8 meV more (16 in r²SCAN, after its first step), so distances may be a few hundredths of an Å off its own minimum, or still the last one's. One k-point can split bonds that should be equal, by as much as 6% for a soft centre in a narrow gap, and so a splitting of that size doesn't show a real distortion. A guest's move off its site may be false too. Orbitals are Kohn–Sham ones at the supercell's one k-point, which misses the band edges, and count from that functional's own valence-band top with no correction for the cell's charge, so they aren't transition levels. The nearest atoms needn't all be bonded.", "host_band_edges_on_r²SCAN's_structure_with_the_mean_potentials_aligned": {"r²SCAN": {"valence_band_top_eV": 0.0, "conduction_band_bottom_eV": 1.45}, "HSE06": {"valence_band_top_eV": -0.2, "conduction_band_bottom_eV": 1.65}}, "host_static_permittivity_in_r²SCAN_principal_values": [11.8, 11.8, 11.8], "r²SCAN": {"moments_and_shares": "within VASP's atomic spheres", "nearest_atoms_of_the_replaced_atom_Å": {"As": [2.46, 2.46, 2.46, 2.46]}, "by_charge": {"0": {"is_settled": false, "nearest_atoms_Å": {"As": [2.36, 2.36, 2.36, 2.37]}, "guest_off_its_site_Å": 0.02, "largest_move_of_a_host_atom_Å": 0.11, "the_cell's_moment_μB": 2, "moment_on_the_guest_μB": 1.99, "highest_filled_orbital": {"eV": -0.08, "percent_on_the_guest": 22}, "lowest_empty_orbital": {"eV": 0.29, "percent_on_the_guest": 20}}, "-1": {"nearest_atoms_Å": {"As": [2.39, 2.39, 2.39, 2.39]}, "guest_off_its_site_Å": 0.02, "largest_move_of_a_host_atom_Å": 0.09, "the_cell's_moment_μB": 3, "moment_on_the_guest_μB": 2.24, "highest_filled_orbital": {"eV": 0.21, "percent_on_the_guest": 17}, "lowest_empty_orbital": {"eV": 1.56, "percent_on_the_guest": 76}}}}, "HSE06": {"moments_and_shares": "Hirshfeld's and Voronoi's, in our DFT code", "nearest_atoms_of_the_replaced_atom_Å": {"As": [2.46, 2.46, 2.46, 2.46]}, "by_charge": {"0": {"nearest_atoms_Å": {"As": [2.41, 2.41, 2.42, 2.42]}, "guest_off_its_site_Å": 0.0, "largest_move_of_a_host_atom_Å": 0.06, "the_cell's_moment_μB": 2, "moment_on_the_guest_μB": 2.41, "highest_filled_orbital": {"eV": -0.23, "percent_on_the_guest": 3}, "lowest_empty_orbital": {"eV": 0.38, "percent_on_the_guest": 7}}, "-1": {"nearest_atoms_Å": {"As": [2.42, 2.43, 2.43, 2.43]}, "guest_off_its_site_Å": 0.01, "largest_move_of_a_host_atom_Å": 0.04, "the_cell's_moment_μB": 3, "moment_on_the_guest_μB": 2.52, "highest_filled_orbital": {"eV": 0.05, "percent_on_the_guest": 5}, "lowest_empty_orbital": {"eV": 2.33, "percent_on_the_guest": 31}}}}, "DD-RSH-CAM": {"moments_and_shares": "Hirshfeld's and Voronoi's, in our DFT code", "nearest_atoms_of_the_replaced_atom_Å": {"As": [2.46, 2.46, 2.47, 2.47]}, "by_charge": {"0": {"nearest_atoms_Å": {"As": [2.47, 2.47, 2.49, 2.5]}, "guest_off_its_site_Å": 0.01, "largest_move_of_a_host_atom_Å": 0.05, "the_cell's_moment_μB": 2, "moment_on_the_guest_μB": 2.76, "highest_filled_orbital": {"eV": -0.18, "percent_on_the_guest": 2}, "lowest_empty_orbital": {"eV": 0.46, "percent_on_the_guest": 4}}, "-1": {"nearest_atoms_Å": {"As": [2.47, 2.48, 2.48, 2.48]}, "guest_off_its_site_Å": 0.01, "largest_move_of_a_host_atom_Å": 0.04, "the_cell's_moment_μB": 3, "moment_on_the_guest_μB": 2.8, "highest_filled_orbital": {"eV": 0.01, "percent_on_the_guest": 4}, "lowest_empty_orbital": {"eV": 2.58, "percent_on_the_guest": 4}}}}}, "structure": {"host": {"relaxed_in": "r²SCAN", "relaxed_by": "our DFT code", "cell": {"a": 4.014, "c": 5.669}, "sites": [["Ga", "1a", 0, 0, 0], ["Al", "1c", 0.5, 0.5, 0.5], ["As", "2g", 0, 0.5, 0.2507]], "starting_structure": "an ordered model of a disordered alloy, made by putting other elements into a structure from the Materials Project or the Crystallography Open Database and relaxing it with the learned potential PET-OMat"}, "defect_in_r²SCAN": {"supercell_vectors_Å": [[-4.014, -8.028, -5.669], [4.014, -8.028, 5.669], [-8.028, 4.014, 5.669]], "the_16_nearest_atoms_from_the_guest_by_charge_Å": {"0, not settled": [["As", 1.92, 0.0, -1.37], ["As", -1.93, 0.0, -1.37], ["As", 0.0, 1.92, 1.38], ["As", 0.0, -1.92, 1.39], ["Ga", 0.0, 3.97, -0.04], ["Ga", 0.0, -3.97, -0.04], ["Al", 2.0, 2.0, 2.8], ["Ga", 3.99, -0.01, -0.05], ["Al", -2.0, -1.99, 2.81], ["Al", 2.0, -2.0, 2.81], ["Al", -2.0, 2.0, 2.81], ["Ga", -3.99, 0.0, -0.04], ["Al", -2.0, 1.98, -2.84], ["Al", -2.0, -1.98, -2.85], ["Al", 2.01, 1.97, -2.84], ["Al", 2.01, -1.98, -2.85]], "-1": [["As", 0.0, 1.95, 1.37], ["As", -1.94, 0.0, -1.39], ["As", 1.93, 0.0, -1.4], ["As", 0.0, -1.96, 1.37], ["Ga", 3.98, 0.0, -0.05], ["Al", -1.98, -2.01, 2.81], ["Al", -1.98, 2.02, 2.8], ["Al", 1.98, 2.02, 2.8], ["Al", 1.98, -2.02, 2.8], ["Ga", -3.99, 0.0, -0.04], ["Ga", 0.0, 3.99, 0.01], ["Al", -2.01, 1.98, -2.83], ["Ga", 0.0, -3.99, 0.01], ["Al", -2.01, -1.98, -2.83], ["Al", 2.01, 1.98, -2.83], ["Al", 2.01, -1.98, -2.83]]}}}, "notes": {"on all the methods": ["Charges from +2 to −4 were calculated, in a supercell of 48 atoms whose images lie 10.6 Å apart. There, at one mean-value k-point, away from Γ, VASP relaxed 64 defect structures with PBEsol, and then, with r²SCAN, the best at each charge that the defect held. A relaxation stops, often at its first step in the second functional, once it is predicted to gain under 4 meV more in the first or 8 meV in the second (16 after its first step), and that gain is counted. One that runs out of steps may have up to 50 meV left. The size correction (after Kumagai and Oba) uses a static permittivity of 11.8. Of the structures in PBEsol, 28 began from random distortions, at charges of +2, +1, 0, −1 and −2. Where PBEsol left other forms near the best there, the lowest few were relaxed in r²SCAN too. That stage found no clearly lower state that is counted.", "An electron that might trap itself beside it wasn't sought.", "Only the nearest neighbours are listed, so longer bonds may be left out.", "Every value leaves out spin–orbit coupling, which in r²SCAN narrows the host's gap by 0.10 eV (7%).", "The host was relaxed with its symmetry kept. On a coarser k-mesh that both codes took, VASP's gap with the supercell's PAW files differs from our DFT code's in HSE06 by −0.003 eV (−0.2%), and in DD-RSH-CAM by −0.003 eV (−0.2%).", "DD-RSH-CAM's share of exact exchange comes from the electronic permittivity in r²SCAN, and wasn't made self-consistent. Fitted to the screening in the random-phase approximation on r²SCAN's bands, its inverse range is 1.20 Å⁻¹.", "The search can still miss a lower structure. In 91 settled defects of a random sample, twelve further random starting structures at each charge that they held lowered the least energy at some Fermi level by over 0.1 eV in 11, in r²SCAN's first supercell. The median of those falls was 0.4 eV (17% of the gap), and the largest 1.9 eV. Counting unstable charges too, 27 of 424 states fell by over 0.1 eV. This record's values include no such further random structures.", "To scale any error here, 0.1 eV is 5.4% of this crystal's gap in HSE06. The tests and other runs of ours that the methods' notes cite mostly used earlier builds of the programs."], "on r²SCAN": ["Aligned by the mean electrostatic potential, HSE06's valence-band top lies 0.20 eV below r²SCAN's, and its conduction-band bottom 0.19 eV above r²SCAN's, whose gap is 1.45 eV with the supercell's settings. Unless it is said below, a deep level stays put while those edges move, so its depth changes by that edge's shift.", "With r²SCAN, VASP also relaxed the states that are stable or nearly so in a larger supercell, of 96 atoms whose images lie 13.9 Å apart, and corrected them likewise. That changed their energies by +0.10 eV at +2, +0.13 eV at 0, +0.02 eV at −1 and −0.01 eV at −2. In that cell they and the perfect crystal were last relaxed with four k-points in place of one, which by itself changed their energies by up to 0.11 eV, except that a state with a trapped or a widely spread carrier kept one, and takes that change from a state without it. The results include those changes, while the structures and the relaxation that follows a capture are the first cell's. Any other charge takes the change of the nearest one that was repeated. Counting from the valence-band top, the first cell alone gave (0/−1) at 0.33 eV. A still larger cell might move (0/−1) by up to as much again, either way.", "At a charge of 0 the hole has a wide orbital made of the band's own states, so that hole's energy is counted from the valence-band top, and moves with it from r²SCAN to HSE06.", "At a charge of 0, with two unpaired electrons and 87% of the atoms' spin on one Co, it has 4 As at 2.36 Å, where Ga had 4 As at 2.46 Å. At a charge of −1, with three unpaired electrons and 88% of the atoms' spin on one Co, it has 4 As at 2.39 Å, where Ga had 4 As at 2.46 Å.", "These energies put the crystal 4 meV per atom above its competing phases of other formulas, which is within the functional's error, so it is taken as level with them, which narrows the chemical potentials' range or fixes them.", "The following capture's numbers are only for information, and aren't settled, since a carrier has a wide orbital, which so small a cell confines. At a charge of 0 the defect can capture an electron from the conduction-band bottom, which frees 1.63 eV. The atoms then move, by 1.1 amu^½ Å in mass-weighted distance, and give 0.13 eV to phonons, so the emission peaks at 1.50 eV. Of that relaxation, 0.04 eV is the correction for the cell's size, mostly for the ions' polarisation beyond it. The motion and its forces are only those within the cell. By the forces that set off that motion, the phonons' mean energy is 31 meV, and so the Huang–Rhys factor is 4.2. That makes the band 0.15 eV wide at half its height in the cold, and 0.20 eV at 300 K. The two states' parabolas cross 4.3 eV up, which is the classical barrier to capture without light. Any error in HSE06's gap passes into these energies.", "Where Co has a partly filled d or f shell, its levels are less sure, since r²SCAN misplaces such a shell. The spin isn't settled, since in the first supercell, with four unpaired electrons the charge of 0 lies only about 0.13 eV higher than with two.", "These further numbers aren't settled. A state at a charge of +1 isn't counted, since a carrier is too loosely held for this method to be trusted on its energy. If it is counted, then by r²SCAN's own states, at +2, +1, 0, −1, −2, −3 and −4, (+1/0) lies 0.04 eV above the valence-band top. A carrier in a wide orbital is counted from its band edge there, and moves with it from r²SCAN to HSE06. The energy of so spread a hole depends on the cell. At its one k-point, the perfect crystal's highest filled level lies 0.13 eV below the valence-band top.", "With the Fermi level at the valence-band top, the formation energy is 1.81 eV at a charge of +2, 6.82 eV at −3 and 10.19 eV at −4. By these runs those charges are never stable, and in a larger cell the defect may not keep them.", "The chemical potentials rest on energies at 0 K in r²SCAN, by our DFT code, of the elements, the host and any competing phases, each relaxed within its symmetry and searched for lower magnetic states in small cells. Those phases were picked from lists of known and predicted crystals by earlier calculations and learned potentials' estimates, so one may have been missed. Unmeasured cells that seem to be only the host with a little of the guest weren't counted."], "on HSE06": ["Our DFT code then relaxed the perfect cell and eight of the defect's structures in HSE06, on the same lattice. The perfect cell's atoms hardly moved. The valence-band top and the gap of 1.85 eV are HSE06's by our DFT code for the crystal's own cell, whose atoms were relaxed likewise, but on a k-mesh and with its symmetry kept. That hardly changed the gap.", "A carrier is widely spread in the hybrid. In so small a cell such a hole's exchange with itself and the size correction tend to make its level too deep, and it may really be shallow.", "At each structure's end our DFT code searched for a lower electronic state, with the net spin free. The atoms were held in that search, so it can miss a state that is lower only once they have moved. At a charge of +2 it found a state 0.36 eV lower, with a net moment of 0.0 μB, which isn't counted, since a carrier is in a band or a wide orbital there, which gains too much by exchange with itself in so small a cell. At a charge of −4 it found a state 0.54 eV lower, with a net moment of 0.0 μB, which isn't counted, since a carrier is in a band or a wide orbital there, which gains too much by exchange with itself in so small a cell.", "With r²SCAN, VASP also relaxed the states that are stable or nearly so in a larger supercell, of 96 atoms whose images lie 13.9 Å apart, and corrected them likewise. That changed their energies by +0.10 eV at +2, +0.13 eV at 0, +0.02 eV at −1 and −0.01 eV at −2. In that cell they and the perfect crystal were last relaxed with four k-points in place of one, which by itself changed their energies by up to 0.11 eV, except that a state with a trapped or a widely spread carrier kept one, and takes that change from a state without it. HSE06 wasn't run in that cell, and its energies at those charges are given the same changes. A still larger cell might move a level by up to as much again, either way. Any other charge takes the change of the nearest one that was repeated.", "As the Fermi level rises through the gap, the defect's charge goes from 0 to −1. (0/−1) lies 0.21 eV above the valence-band top and 1.64 eV below the conduction-band bottom. No positive state was found to be stable in the gap (though the crossing (+1/0) lies only 0.19 eV inside the valence band).", "Counting from the valence-band top, the study from r²SCAN's energies, in the same gap, has (0/−1) at 0.22 eV.", "At a charge of 0, with two unpaired electrons and 80% of the atoms' spin on one Co, it has 4 As at 2.41 Å, where Ga had 4 As at 2.46 Å. At a charge of −1, with three unpaired electrons and 84% of the atoms' spin on one Co, it has 4 As at 2.43 Å, where Ga had 4 As at 2.46 Å.", "In HSE06 some of the charge is in a band at a charge of −3, so that state is left out.", "The defect's own relaxation in HSE06 gained 0.01 eV at +2, 0.15 eV at +1, 0.08 eV at 0, 0.04 eV at −1, 0.04 eV at −2 and 0.01 eV at −4. At a charge of 0 a carrier has a wide orbital, which in so small a cell gains up to 0.12 eV too much by exchange with itself, so it may be bound that much less.", "The following capture's numbers are only for information, and aren't settled, since a carrier has a wide orbital, which so small a cell confines. At a charge of 0 the defect can capture an electron from the conduction-band bottom, which frees 1.64 eV. The atoms then move, by 1.0 amu^½ Å in mass-weighted distance, and give 0.10 eV to phonons, so the emission peaks at 1.54 eV. Of that relaxation, 0.04 eV is the correction for the cell's size, mostly for the ions' polarisation beyond it. The motion and its forces are only those within the cell. They relax too little within the cell for the phonons' energy to be told from noise, but by a classical estimate the band is 0.17 eV wide at half its height at 300 K. As it came, that energy is 33 meV, for a Huang–Rhys factor of 3.1, which is only for information. The two states' parabolas cross 5.9 eV up, which is the classical barrier to capture without light. Any error in HSE06's gap passes into these energies.", "Where Co has a partly filled d or f shell, its levels are less sure, since its starting structures and spins come from semilocal functionals, and a hybrid too can misplace such a shell."], "on DD-RSH-CAM": ["Our DFT code then relaxed the perfect cell and eight of the defect's structures in DD-RSH-CAM, on the same lattice. The perfect cell's atoms moved by up to 0.01 Å, which gained 0.01 eV, and the defect's structures were given the same moves beforehand. The valence-band top and the gap of 2.01 eV are DD-RSH-CAM's by our DFT code for the crystal's own cell, whose atoms were relaxed likewise, but on a k-mesh and with its symmetry kept. That narrowed the gap by 0.01 eV. DD-RSH-CAM's share of exact exchange falls from 100% at short range to 10% at long range, which is the inverse of the crystal's electronic permittivity, and is half way between at 0.4 Å.", "A carrier is widely spread in the hybrid. In so small a cell such a hole's exchange with itself and the size correction tend to make its level too deep, and it may really be shallow.", "At each structure's end our DFT code searched for a lower electronic state, with the net spin free. The atoms were held in that search, so it can miss a state that is lower only once they have moved. At a charge of +1 it found a state 0.04 eV lower, with a net moment of 3.0 μB, which isn't counted, since a carrier is in a band or a wide orbital there, which gains too much by exchange with itself in so small a cell. At a charge of −2 it found a state 0.27 eV lower, with a net moment of 2.0 μB, which isn't counted, since a carrier is in a band or a wide orbital there, which gains too much by exchange with itself in so small a cell.", "With r²SCAN, VASP also relaxed the states that are stable or nearly so in a larger supercell, of 96 atoms whose images lie 13.9 Å apart, and corrected them likewise. That changed their energies by +0.10 eV at +2, +0.13 eV at 0, +0.02 eV at −1 and −0.01 eV at −2. In that cell they and the perfect crystal were last relaxed with four k-points in place of one, which by itself changed their energies by up to 0.11 eV, except that a state with a trapped or a widely spread carrier kept one, and takes that change from a state without it. DD-RSH-CAM wasn't run in that cell, and its energies at those charges are given the same changes. A still larger cell might move a level by up to as much again, either way. Any other charge takes the change of the nearest one that was repeated.", "As the Fermi level rises through the gap, the defect's charge goes from 0 to −1. (0/−1) lies 0.23 eV above the valence-band top and 1.78 eV below the conduction-band bottom. No positive state was found to be stable in the gap (though the crossing (+1/0) lies only 0.17 eV inside the valence band).", "Counting from the valence-band top, the study from r²SCAN's energies, in HSE06's gap of 1.8 eV, has (0/−1) at 0.22 eV. That puts (0/−1) 1.63 eV below HSE06's conduction-band bottom.", "At a charge of 0, with two unpaired electrons and 78% of the atoms' spin on one Co, it has 4 As at 2.47 to 2.50 Å, where Ga had 4 As at 2.46 Å. At a charge of −1, with three unpaired electrons and 93% of the atoms' spin on one Co, it has 4 As at 2.48 Å, where Ga had 4 As at 2.46 Å.", "In DD-RSH-CAM some of the charge is in a band at a charge of +2, −3 and −4, so those are left out.", "The defect's own relaxation in DD-RSH-CAM gained 0.48 eV at +1, 0.27 eV at 0, 0.16 eV at −1 and 0.09 eV at −2. At a charge of 0 a carrier has a wide orbital, which in so small a cell gains up to 0.19 eV too much by exchange with itself, so it may be bound that much less.", "The following capture's numbers are only for information, and aren't settled, since a carrier has a wide orbital, which so small a cell confines. At a charge of 0 the defect can capture an electron from the conduction-band bottom, which frees 1.78 eV. The atoms then move, by 1.0 amu^½ Å in mass-weighted distance, and give 0.07 eV to phonons, so the emission peaks at 1.71 eV. Of that relaxation, 0.03 eV is the correction for the cell's size, mostly for the ions' polarisation beyond it. The motion and its forces are only those within the cell. They relax too little within the cell for the phonons' energy to be told from noise, but by a classical estimate the band is 0.14 eV wide at half its height at 300 K. As it came, that energy is 31 meV, for a Huang–Rhys factor of 2.2, which is only for information. The two states' parabolas cross 10.5 eV up, which is the classical barrier to capture without light. Any error in DD-RSH-CAM's gap passes into these energies.", "Where Co has a partly filled d or f shell, its levels are less sure, since its starting structures and spins come from semilocal functionals, and a hybrid too can misplace such a shell."]}, "run_times": ["HSE06 single point, with a search for lower states, in our DFT code, 2 runs (48 atoms): 212 to 432 s each on 8 vCPUs (AMD EPYC, Intel Xeon).", "HSE06 relaxation, with a search for lower states, in our DFT code, 9 runs (48 atoms): 198 to 3,220 s each on 8 vCPUs (AMD EPYC, Intel Xeon).", "HSE06 band edges of the host in our DFT code, 2 runs (4 atoms): 8 to 16 s each on 16 vCPUs (Intel Xeon).", "HSE06 relaxation of the host's own cell in our DFT code (4 atoms): 9 s on 8 vCPUs (AMD EPYC).", "DD-RSH-CAM single point, with a search for lower states, in our DFT code, 2 runs (48 atoms): 738 to 796 s each on 8 vCPUs (AMD EPYC, Intel Xeon).", "DD-RSH-CAM relaxation, with a search for lower states, in our DFT code, 9 runs (48 atoms): 225 to 6,790 s each on 8 vCPUs (AMD EPYC, Intel Xeon).", "DD-RSH-CAM band edges of the host in our DFT code, 2 runs (4 atoms): 8 to 19 s each on 16 vCPUs (AMD EPYC, Intel Xeon).", "DD-RSH-CAM relaxation of the host's own cell in our DFT code (4 atoms): 11 s on 8 vCPUs (AMD EPYC).", "HSE06 single point of a reference in our DFT code, 2 runs (2 to 4 atoms): 28 to 239 s each on 8 vCPUs (AMD EPYC).", "r²SCAN single point, with a search for lower states, in our DFT code, 3 runs (48 atoms): 42 to 133 s each on 8 vCPUs (AMD EPYC, Intel Xeon).", "r²SCAN single point of a reference in our DFT code, 2 runs (2 to 4 atoms): 4 to 28 s each on 8 vCPUs (AMD EPYC)."]}